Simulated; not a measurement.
{"formula": "HfZr2Fe3", "space_group": "P4/mmm", "property": "electric field gradients and quadrupole couplings", "method": {"name": "r²SCAN", "program": "dft", "known_error": "In our tests on 74 crystals, none a known magnet or with a U, 83 quadrupole couplings lay typically 10% from the measured ones, but small ones can be far off, and in four salts with nearly degenerate d orbitals Fe's Mössbauer splittings were mostly 1.6 to 3 times too large."}, "notes": ["The gradients are for atoms at rest. Vzz is the tensor's principal value of largest size. A coupling is the size of eQVzz/h, for the isotope's tabulated quadrupole moment Q (Stone, IAEA, INDC(NDS)-0833, 2021). A site's number counts its element's sites in the structure's order.", "Spin–orbit coupling is left out, which can move the gradients at and beside Hf. In our tests it moved some heavy elements' by next to nothing, and Bi's in Bi₂Se₃ by over half.", "The gradients are those of the magnetic state, whose order, uneven filling of the orbitals or slight distortion can give a site a gradient or an asymmetry that the structure's symmetry forbids. Where it makes a site's atoms differ, the largest is given. An NQR line leaves out the hyperfine field of that order, which would split it.", "The remaining notes are on the crystal's structure and ground state.", "r²SCAN puts the magnetic metals Cr, Fe and Co too low in energy beside many of their compounds, so one that has been made can seem unstable, most of all where that element is among its competing phases.", "r²SCAN can give a metal moments that are too large, or that the real one lacks, and can choose the wrong order."], "caution": "Some of these results are doubtful; see the notes after them.", "values": {"sites": {"Hf": {"Vzz_1e21_V_per_m2": 4.73, "asymmetry": 0.0, "Vzz_axis": "along c", "isotope": "177Hf", "quadrupole_coupling_size_MHz": 386, "highest_NQR_line_MHz": 82.7}, "Zr": {"Vzz_1e21_V_per_m2": 0.84, "asymmetry": 0.0, "isotope": "91Zr", "quadrupole_coupling_size_MHz": 3.55, "highest_NQR_line_MHz": 1.07}, "Fe1": {"Vzz_1e21_V_per_m2": -0.75, "asymmetry": 0.0}, "Fe2": {"Vzz_1e21_V_per_m2": -0.74, "asymmetry": 0.0}}}, "structure": {"cell": {"a": 3.182, "c": 9.413}, "sites": [["Hf", "1a", 0, 0, 0], ["Zr", "2g", 0, 0, 0.3321], ["Fe", "1d", 0.5, 0.5, 0.5], ["Fe", "2h", 0.5, 0.5, 0.1645]], "relaxed_in": "r²SCAN", "starting_structure": "a calculated one from the Alexandria database"}, "ground_state": {"method": "r²SCAN", "program": "dft", "energy_above_hull_meV_per_atom": 118, "magnetic_order": "antiferromagnetic"}, "notes_on_the_results": {"notes": ["At Zr, Fe1 and Fe2, a coarser mesh of k-points may change the gradient by up to a quarter, or by 0.04 × 10²¹ V/m² where it is small."]}, "run_times": {"this_property": ["r²SCAN single point with electric field gradients, 2 runs (12 atoms, spin-polarised): 30 s (484 k-points) and 64 s (968 k-points) on 16 vCPUs (AMD EPYC)."]}}